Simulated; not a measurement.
{"formula": "Bi3SbO7", "space_group": "P-1", "property": "point defect", "of": {"defect": "W on Sb's site", "site": ["Sb", "1a", 0, 0, 0]}, "method": {"name": "r²SCAN supercell at one k-point, searched from several starting structures in PBEsol, relaxed in VASP, given its energies by single points in our DFT code, corrected for its size, and set against HSE06's band edges", "program": "VASP 6.6.1 for the supercells' structures, with our DFT code for their energies, our DFT code for the band edges and the permittivity, and pydefect 0.10.1 for the correction", "known_error": "Twenty donors' levels were 0.15 eV from measured ones on average, but the seven deeper than 0.1 eV were 0.4 off and the worst 1.4; formation energies were 0.5 eV off for Schottky and Frenkel pairs, nearly all in halides, and a like calculation of neutral oxygen vacancies was 0.8 eV off. All those tests but the oxygen vacancies' had VASP's energies for the supercells, and not our DFT code's. The cells weren't relaxed again in our DFT code, which would usually change the energies only slightly. A capture's relaxation and emission peak are more sensitive to that."}, "notes": ["Charges from +1 to −1 were calculated, in a supercell of 66 atoms whose images lie 10.0 Å apart. There, at one mean-value k-point, away from Γ, VASP relaxed twelve defect structures with PBEsol, and then, with r²SCAN, the best at each charge that the defect held. A relaxation stops, often at its first step in the second functional, once it is predicted to gain under 4 meV more in the first or 8 meV in the second, and that gain is counted. One that runs out of steps may have up to 50 meV left. The size correction (after Kumagai and Oba) uses a static permittivity of 18 to 54 by axis. Of two sites it is on the one that is lowest at a charge of +1, by 0.04 eV in PBEsol. Its other charges were started only there, and on another site its levels may differ.", "Where W has a partly filled d or f shell, its levels are less sure, since r²SCAN misplaces such a shell.", "Spin–orbit coupling is left out, though it is strong in the 5d shell of W, so any level or spin that involves that shell is less sure.", "The remaining notes are on the crystal's structure and ground state.", "With spin–orbit coupling a gap in r²SCAN is usually too narrow, so it needn't be nearer the real one than the gap without."], "caution": "Some of these results are doubtful; see the notes after them.", "structure": {"cell": {"a": 6.643, "b": 7.032, "c": 7.62, "alpha": 73.5, "beta": 89.24, "gamma": 75.84}, "sites": [["Bi", "2i", 0.2611, 0.543, 0.3678], ["Bi", "2i", 0.2647, 0.4962, 0.8777], ["Bi", "2i", 0.4883, 0.009, 0.2557], ["Sb", "1a", 0, 0, 0], ["Sb", "1b", 0, 0, 0.5], ["O", "2i", 0.0942, 0.9279, 0.2687], ["O", "2i", 0.1118, 0.7026, 0.6189], ["O", "2i", 0.1141, 0.7017, 0.0355], ["O", "2i", 0.2738, 0.0576, 0.524], ["O", "2i", 0.2741, 0.0499, 0.9424], ["O", "2i", 0.4703, 0.3775, 0.1839], ["O", "2i", 0.4722, 0.3381, 0.6371]], "relaxed_in": "r²SCAN", "starting_structure": "a measured one from the Crystallography Open Database"}, "values": {"host_band_gap_eV": 3.53, "stable_charges": [1, 0, -1], "transition_levels": [{"charges": "+1/0", "above_valence_band_eV": 2.62, "below_conduction_band_eV": 0.91, "kind": "electron localised at the defect"}, {"charges": "0/-1", "above_valence_band_eV": null, "below_conduction_band_eV": null}], "formation_energy_with_fermi_level_at_valence_band_top_eV": {"+1": -1.91, "0": 0.71, "-1": 3.64}, "formation_energy_with_fermi_level_in_mid_gap_eV": -0.14, "growth_for_these_energies": {"favours_the_defect": "most", "chemical_potentials_from_elements_at_0_K_eV": {"W": -3.76, "Sb": -0.68}, "in_equilibrium_with": ["elemental Bi", "solid Bi₂O₃ from the Materials Project", "solid Bi₂WO₆ from the Materials Project"]}, "unpaired_electrons": {"+1": 0, "0": 1, "-1": 0}, "capture_of_a_carrier": {"charge_before": 0, "captures": "hole", "zero_phonon_line_eV": 2.62, "relaxation_energy_eV": 0.77, "mean_phonon_energy_meV": 65, "huang_rhys_factor": 11.8, "classical_barrier_to_nonradiative_capture_eV": 1.11, "emission_peak_if_radiative_eV": 1.85, "emission_width_at_300_K_eV": 0.57}}, "ground_state": {"method": "r²SCAN", "program": "our DFT code", "energy_above_hull_meV_per_atom": 0, "magnetic_order": "none"}, "notes_on_the_results": {"notes": ["Aligned by the mean electrostatic potential, HSE06's valence-band top lies 0.51 eV below r²SCAN's, and its conduction-band bottom 0.22 eV above r²SCAN's, whose gap is 2.80 eV with the supercell's settings. These values leave out spin–orbit coupling, which narrows the ground state's gap by 0.25 eV. Unless it is said below, a deep level stays put while those edges move, so its depth changes by that edge's shift.", "The formation energies and levels are from single points in our DFT code with r²SCAN, at the same k-point, on the structures that VASP relaxed: the perfect cell's and the defect's at charges of +1, 0 and −1, and also as the trapped electron distorts it. The elements' energies are our DFT code's too, as the chemical potentials are. The structures, the spins, the orbitals that decide which states count and the relaxation that follows a capture are VASP's. So are r²SCAN's own gap and band edges above, and the energy by which the perfect crystal traps a carrier, which therefore compares only roughly with the energies here.", "At the level (+1/0) the electron is localised on a single W (one with 6 O neighbours). Its energy is taken from the orbital that it fills, in the distorted cell with that orbital empty, since r²SCAN would spread it out, and moves with the conduction-band bottom from r²SCAN to HSE06. The level (0/−1) isn't settled, since if the localised electron comes out too deep, it comes out too near the conduction band. The crossing (+1/−1) doesn't depend on that, and lies 2.77 eV above the valence-band top.", "At a charge of +1, it has 6 O at 1.90 to 1.99 Å, where Sb had 6 O at 1.96 to 2.03 Å. At a charge of −1, it has 6 O at 1.89 to 2.04 Å, where Sb had 6 O at 1.96 to 2.03 Å, and 2 O atoms have moved 0.6 to 0.8 Å off their sites. At a charge of 0 the defect has the localised electron. 67% of its orbital is on one W. The W's 6 bonds to O, of 1.90 to 1.99 Å, change by between −0.01 and +0.09 Å.", "At a charge of 0 the defect can capture a hole from the valence-band top, which frees 2.62 eV. The atoms then move, by 2.9 amu^½ Å in mass-weighted distance, and give 0.77 eV to phonons, so the emission peaks at 1.85 eV. Of that relaxation, 0.31 eV is the correction for the cell's size, mostly for the ions' polarisation beyond it. The motion and its forces are only those within the cell. By the forces that set off that motion, the phonons' mean energy is 65 meV, and so the Huang–Rhys factor is 12. That makes the band 0.53 eV wide at half its height in the cold, and 0.57 eV at 300 K. The two states' parabolas cross 1.1 eV up, which is the classical barrier to capture without light. Any error in HSE06's gap passes into these energies. Stiff modes rule the phonons' mean energy, so the Huang–Rhys factor is a lower bound. This isn't the light of a transition within W's own d or f shells, which wasn't calculated. The hole is taken from its band's edge, though by this method it first traps itself in this crystal, by 0.48 eV, which would lower the zero-phonon line by as much. In our tests in GaN, this method's emission peaks were 0.15 to 0.9 eV too low.", "By this method an electron also traps itself in the perfect crystal, by perhaps 0.17 eV, so no more than the rest of its depth binds it to the defect.", "These numbers aren't settled, and are only for information. Counted from the valence-band top, the runs put the level (0/−1) at 2.93 eV.", "O₂ is taken as no richer than at 1000 K and 1 bar, and all else is at 0 K. With the Fermi level less than 1.91 eV above the valence-band top its energy is below zero, so it would form until it had pushed the Fermi level back.", "The charge 0 is stable by only 0.15 eV, which is within this method's error, so it may not be stable at all. Each charge's spin was chosen at a k-point that splits degenerate levels, and in PBEsol unless another came close there, so a higher one may be the true one. Only the nearest neighbours are listed, so longer bonds may be left out. In such a compound of Bi, HSE06's gap may be too wide as well as too narrow, and the levels' depths err with it. The edges' error also passes into the formation energies of charged states, and of those with a shallow or localised carrier.", "The remaining notes are on the crystal's structure and ground state.", "Without spin–orbit coupling, a wide gap in r²SCAN of an oxide of Bi is typically within about 10% of the measured edge of absorption."]}, "run_times": {"this_property": ["Our DFT code, r²SCAN single point (22 atoms, 36 k-points): 13 s on 4 vCPUs (Intel Xeon 6975P-C).", "Our DFT code, HSE06 single point with band energies (22 atoms, 36 k-points, bands at 3 k-points): 4.4 min on 16 vCPUs (AMD EPYC).", "Our DFT code, r²SCAN single point with band energies (22 atoms, 60 k-points, bands at 4 k-points): 10 s on 16 vCPUs (AMD EPYC).", "Our DFT code, r²SCAN DFPT Γ-point phonons, permittivity and Born charges with their ground state (22 atoms, 48 k-points, further k-points of its own for the field's response): 2.1 min on 16 vCPUs (AMD EPYC).", "pydefect, finite-size charge corrections, 19 runs: 2 to 5 s each on 4 vCPUs (AMD EPYC), summing to 49 s.", "Our DFT code, r²SCAN single point, 5 runs (66 atoms, 1 k-point): from 31 s (charged cell) to 94 s on 4 vCPUs (Intel Xeon), summing to 5.5 min.", "Our DFT code, r²SCAN single point with band energies (22 atoms, 60 k-points, bands at 13 k-points): 44 s on 4 vCPUs (Intel Xeon).", "Its runs, timed or not, include those on the perfect crystal, and any on an element, but not those behind its hull of competing phases."]}}